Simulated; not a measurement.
{"formula": "BaSm2Te4", "space_group": "Pnma", "property": "Bader charges", "method": {"name": "r²SCAN+rVV10, with Bader's analysis of the density", "program": "our DFT code", "known_error": "In our tests on ten compounds of lanthanides with 4f in the core, our DFT code's charge on the lanthanide was 0.03 to 0.08 e higher than VASP's, and no other element's differed by more."}, "notes": ["A Bader charge is not an oxidation state: in a salt it's usually smaller, and in an alloy it also counts how the atoms share the space.", "Our own script averages the atoms' charges, and gives any maximum of the density on a bond between two like atoms of a non-metal or metalloid to those atoms.", "The values leave out spin–orbit coupling.", "The remaining notes are on the crystal's structure and ground state.", "Sm is calculated as trivalent, with its 4f electrons held in the core, so their moment and levels are left out. Its PAW file is pslibrary's, regenerated with an added f projector that was set by agreement with VASP.", "Sm's empty 4f level may really lie below the conduction band, and narrow the gap.", "Without spin–orbit coupling, a narrow gap in r²SCAN+rVV10 of a compound of Sb, Te, Hg or Tl can be too wide as well as too narrow.", "With spin–orbit coupling a gap in r²SCAN+rVV10 is usually too narrow, so it needn't be nearer the real one than the gap without.", "The ground state's values with spin–orbit coupling are our DFT code's without it, plus the changes that VASP finds in r²SCAN, since our DFT code can't add it with our PAW files that hold 4f electrons in the core."], "caution": "The crystal's structure or ground state is in some doubt; see the notes after the results.", "structure": {"cell": {"a": 13.785, "b": 4.522, "c": 16.407}, "sites": [["Ba", "4c", 0.24, 0.25, 0.1678], ["Sm", "4c", 0.0638, 0.25, 0.3916], ["Sm", "4c", 0.0802, 0.25, 0.9028], ["Te", "4c", 0.0898, 0.25, 0.5789], ["Te", "4c", 0.2936, 0.25, 0.8329], ["Te", "4c", 0.369, 0.25, 0.5287], ["Te", "4c", 0.4751, 0.25, 0.2835]], "relaxed_in": "r²SCAN+rVV10", "starting_structure": "a measured one from the Crystallography Open Database"}, "values": {"mean_charges_e": {"Ba": 1.42, "Sm": 1.77, "Te": -1.24}, "mean_basin_volumes_Å3": {"Ba": 28.8, "Sm": 20.1, "Te": 46.7}}, "ground_state": {"method": "r²SCAN+rVV10", "program": "our DFT code", "energy_above_hull_meV_per_atom": 0, "magnetic_order_without_4f_moments": "none"}, "notes_on_the_results": {"notes": ["The remaining notes are on the crystal's structure and ground state.", "The ground state's band edges weren't searched for again with spin–orbit coupling, so its gap with that may be too wide."]}, "run_times": {"this_property": ["Our DFT code, r²SCAN+rVV10 single point with Bader charges (28 atoms, 48 k-points): 42 s on 16 vCPUs (AMD EPYC)."]}}